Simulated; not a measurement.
{"formula": "Ta2Pd3Se8", "space_group": "Pbam", "property": "point defect", "of": {"defect": "Er on Pd's site", "site": ["Pd", "4g", 0.1406, 0.2782, 0]}, "method": {"name": "HSE06 supercell at one k-point, with the atoms held where r²SCAN left them after a search in PBEsol, and corrected for its size, with the 4f electrons of Er held in the core, as many as Er³⁺ has", "program": "VASP 6.6.1, with our DFT code for the band gap and the permittivities, and pydefect 0.10.1 for the correction", "known_error": "This sort of defect wasn't checked systematically, but donors' levels deeper than 0.1 eV were 0.3 eV from measured ones on average, and anion vacancies' 0.5 eV; any level at which the 4f shell of Er gains or loses an electron is missing, and so is any charge that needs one."}, "notes": ["Charges from +1 to −1 were calculated, in a supercell of 78 atoms whose images lie 10.7 Å apart. There, at one mean-value k-point, away from Γ, VASP relaxed eleven defect structures with PBEsol, and then, with r²SCAN, the best at each charge that the defect held. A relaxation stops, often at its first step in the second functional, once it is predicted to gain under 4 meV more in the first or 8 meV in the second, and that gain is counted. One that runs out of steps may have up to 50 meV left. The size correction (after Kumagai and Oba) uses a static permittivity of 11.5 to 17.7 by axis. Of two sites it is on the one that is lowest at a charge of +1, by 0.15 eV in PBEsol. Its other charges were started only there, and on another site its levels may differ.", "Only the nearest neighbours are listed, so longer bonds may be left out."], "caution": "Some of these results are doubtful; see the notes after them.", "values": {"host_band_gap_eV": 1.24, "stable_charges": [1, 0], "transition_levels": [{"charges": "+1/0", "above_valence_band_eV": 0.82, "below_conduction_band_eV": 0.42}]}, "structure": {"cell": {"a": 11.053, "b": 15.456, "c": 3.583}, "sites": [["Pd", "2a", 0, 0, 0], ["Pd", "4g", 0.1406, 0.2782, 0], ["Ta", "4h", 0.2007, 0.8769, 0.5], ["Se", "4g", 0.0322, 0.8434, 0], ["Se", "4g", 0.2223, 0.9996, 0], ["Se", "4h", 0.0679, 0.3759, 0.5], ["Se", "4h", 0.2334, 0.7134, 0.5]], "relaxed_in": "r²SCAN", "starting_structure": "a calculated one from the Materials Project"}, "ground_state": {"method": "r²SCAN", "program": "our DFT code", "energy_above_hull_meV_per_atom": 0, "magnetic_order": "none"}, "notes_on_the_results": {"notes": ["VASP then ran HSE06 on three of the defect's structures and on the perfect cell, with the atoms held. Those are the states that were stable in r²SCAN or might become so, and the hybrid hasn't tested any other charge. The valence-band top is the perfect cell's highest level, moved by r²SCAN's step from its k-point to the true top, and the gap of 1.2 eV is HSE06's by our DFT code. These values leave out spin–orbit coupling, which narrows the ground state's gap by 0.02 eV.", "As the Fermi level rises through the gap, the defect's charge goes from +1 to 0. (+1/0) lies 0.82 eV above the valence-band top and 0.42 eV below the conduction-band bottom. No negative state was found to be stable in the gap (though the crossing (0/−1) lies only 0.26 eV inside the conduction band).", "Counting from the valence-band top, the study from r²SCAN's energies, in the same gap, has (+1/0) at 0.83 eV.", "At a charge of +1, it has 5 Se at 2.67 to 2.78 Å, where Pd had 5 Se at 2.48 to 2.68 Å and 2 Ta at 2.93 Å (of which 2 Ta are now 3.48 Å away), and lies 0.7 Å off the site. At a charge of 0, with one unpaired electron and 85% of the atoms' spin on two Ta and one Er, it has 5 Se at 2.64 to 2.77 Å, where Pd had 5 Se at 2.48 to 2.68 Å and 2 Ta at 2.93 Å (of which 2 Ta are now 3.37 Å away), and lies 0.6 Å off the site.", "The 4f electrons of Er are held in the core, so any band edge, level or trapping that they would bring is left out. At a charge of −1 the extra electrons spread widely from each of the search's usual starting structures that settled in PBEsol, whose conduction band lies too low. So four distorted starting structures were relaxed again at a k-point where that band lies 0.41 eV higher. None gave a settled structure with those electrons localised in the gap. A DX centre isn't ruled out.", "The remaining notes are on the crystal's structure and ground state.", "At its size, the gap in r²SCAN is typically 20 to 40% too narrow, by our tests, and can be under half the real one."]}, "run_times": {"this_property": ["Our DFT code, r²SCAN single point (26 atoms, 20 k-points): 28 s on 4 vCPUs (AMD EPYC).", "Our DFT code, HSE06 single point with band energies (26 atoms, 24 k-points, bands at 5 k-points): 6.0 min on 32 vCPUs (AMD EPYC).", "Our DFT code, HSE06 single point (26 atoms, 24 k-points): 4.1 min on 32 vCPUs (AMD EPYC).", "Our DFT code, r²SCAN single point with band energies (26 atoms, 32 k-points, bands at 4 k-points): 44 s on 4 vCPUs (AMD EPYC).", "Our DFT code, r²SCAN DFPT Γ-point phonons, permittivity and Born charges with their ground state (26 atoms, 40 k-points, 144-point k-mesh for the density and further k-points of its own for the field's response): 18 s on one H100 GPU.", "pydefect, finite-size charge corrections, 19 runs: 2 to 7 s each on 4 vCPUs, summing to 56 s.", "Its runs, timed or not, include those on the perfect crystal, and the semilocal search for the defect's structures."]}}